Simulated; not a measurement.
{"formula": "NaLa2IrO6", "space_group": "P2_1/c", "property": "lattice thermal conductivity", "of": {"temperature_K": 300}, "method": {"name": "the phonons' Boltzmann equation with three-phonon, four-phonon and isotope scattering but none by spins, and wave-like tunnelling between branches, on forces from r²SCAN", "program": "The DFT code, phono3py 4.13 and FourPhonon 1.3, with our own scripts for the force constants", "known_error": "In our test of r²SCAN near 300 K on 44 crystals that are bonded in three dimensions, it lay typically 13% above single crystals' measured values and 50% above polycrystals', and one in ten was off by a factor of 2. None of those was a metal or a magnet, or held hydrogen."}, "notes": ["The conductivity is a mean over directions, for the perfect lattice as it is at 0 K, whether or not that survives to this temperature.", "The force constants were fitted to the forces in 36 randomly displaced supercells, with Born charges found by perturbation theory with PBEsol+U, on the crystal as relaxed in that, with a U of 2.5 eV on Ir.", "The strongest bonds set the cubic forces' share, which says little of a loosely held atom.", "The carriers' medians are weighted by the heat that each mode carries, and that of the free path needn't be the product of the other two. These medians follow whichever modes still carry the heat, so more scattering can raise them.", "Branches are counted from the lowest at each wavevector.", "The phonons' mesh has 315 wavevectors, and a listed mode's share of the heat is that of all its equivalent wavevectors together. The modes nearest Γ also stand for the longer waves that the mesh misses, so their shares, and those of the lowest frequencies, depend on the mesh.", "Tunnelling between branches is in the conductivity, and is left out of the shares of the heat and of the medians.", "The heat capacity and the diffusivity too are the vibrations' alone.", "Wavevectors q are in the reciprocal axes of the conventional cell.", "The values leave out spin–orbit coupling.", "The remaining notes are on the crystal's structure and ground state.", "The magnetic orders were compared without spin–orbit coupling, which is strong on Ir, and can change which is lowest.", "r²SCAN can choose the wrong magnetic order, or give one to a crystal that really has none."], "caution": "The crystal's structure or ground state is in some doubt; see the notes after the results.", "structure": {"cell": {"a": 5.586, "b": 5.924, "c": 9.691, "beta": 123.44}, "sites": [["Na", "2a", 0, 0, 0], ["La", "4e", 0.2293, 0.0663, 0.744], ["Ir", "2d", 0.5, 0, 0.5], ["O", "4e", 0.1552, 0.1763, 0.449], ["O", "4e", 0.2806, 0.7247, 0.4441], ["O", "4e", 0.3666, 0.0398, 0.2635]], "relaxed_in": "r²SCAN", "starting_structure": "a measured one from the Crystallography Open Database"}, "values": {"conductivity_W_per_m_K": 3.1, "conductivity_by_axis_W_per_m_K": {"a": 2.9, "b": 3.0, "c": 3.0}, "principal_conductivities_W_per_m_K": [2.8, 3.0, 3.5], "isotopically_pure_conductivity_W_per_m_K": 3.1, "conductivity_in_100_nm_grains_W_per_m_K": 2.2, "conductivity_by_axis_within_one_100_nm_grain_W_per_m_K": {"a": 2.1, "b": 2.2, "c": 2.2}, "frequency_below_which_heat_is_carried_in_100_nm_grains_cm-1": {"50%": 56, "90%": 152}, "percent_of_heat_by_the_lowest_three_branches_in_100_nm_grains": 67, "lattice_thermal_diffusivity_mm2_per_s": 1.2, "isochoric_heat_capacity_MJ_per_m3_K": 2.53, "heat_carriers": {"median_free_path_nm": 28, "median_speed_km_per_s": 2.5, "median_lifetime_ps": 11, "percent_of_heat_capacity_that_carries_half_the_heat": 0.58}, "frequency_below_which_heat_is_carried_cm-1": {"50%": 48, "90%": 123}, "percent_of_heat_by_frequency_cm-1": {"0 to 50": 52, "50 to 100": 35, "100 to 150": 6, "150 to 200": 1, "200 to 250": 1, "250 to 300": 1, "over 300": 5}, "percent_of_heat_by_branch": {"1": 24, "2": 27, "3": 25, "4": 5, "5": 2, "6": 2, "7 to 60": 15}, "modes_that_carry_the_most_heat": [{"branch": 2, "at": "q = (0, 1/7, 0)", "equivalent_wavevectors": 2, "frequency_cm-1": 24, "speed_km_per_s": 3.0, "lifetime_ps": 57, "percent_of_heat": 3.5}, {"branch": 3, "at": "q = (0, 1/7, 1/5)", "equivalent_wavevectors": 4, "frequency_cm-1": 57, "speed_km_per_s": 4.5, "lifetime_ps": 14, "percent_of_heat": 3.2}, {"branch": 3, "at": "q = (1/9, 0, 0)", "equivalent_wavevectors": 2, "frequency_cm-1": 41, "speed_km_per_s": 4.9, "lifetime_ps": 22, "percent_of_heat": 3.2}, {"branch": 3, "at": "q = (0, 0, 1/5)", "equivalent_wavevectors": 2, "frequency_cm-1": 44, "speed_km_per_s": 5.0, "lifetime_ps": 18, "percent_of_heat": 2.9}, {"branch": 3, "at": "q = (1/9, 0, −1/5)", "equivalent_wavevectors": 2, "frequency_cm-1": 36, "speed_km_per_s": 4.5, "lifetime_ps": 24, "percent_of_heat": 2.9}, {"branch": 3, "at": "q = (0, 1/7, 0)", "equivalent_wavevectors": 2, "frequency_cm-1": 36, "speed_km_per_s": 4.2, "lifetime_ps": 23, "percent_of_heat": 2.8}, {"branch": 3, "at": "q = (1/9, 1/7, −1/5)", "equivalent_wavevectors": 4, "frequency_cm-1": 55, "speed_km_per_s": 4.4, "lifetime_ps": 12, "percent_of_heat": 2.6}, {"branch": 2, "at": "q = (0, 0, 1/5)", "equivalent_wavevectors": 2, "frequency_cm-1": 24, "speed_km_per_s": 2.9, "lifetime_ps": 46, "percent_of_heat": 2.4}], "heat_capacity_weighted_anharmonic_linewidth_percent_of_frequency": 2.7, "cubic_forces_at_classical_thermal_displacements_percent_of_harmonic": 17, "four_phonon_percent_of_heat_carrying_phonons_scattering": 5, "tunnelling_percent_of_conductivity": 9}, "ground_state": {"method": "r²SCAN", "program": "dft", "energy_above_hull_meV_per_atom": 0, "magnetic_order": "antiferromagnetic"}, "notes_on_the_results": {"notes": ["The direction of the lowest principal value lies 19° from a.", "The forces are those of the antiferromagnetic state that was calculated, at 0 K. Its spins then have less symmetry than the crystal, so the fit averages the force constants over their domains, and misses the harmonic forces by 1.0%. Heat that the spins carry is left out, and so is their scattering of phonons. That scattering would lower the lattice's part, above all where the spins are disordered. In our test at 300 K, MnF₂, MnO and MnTe, and NiO and Fe₂O₃ with a U, came out at 0.7 to 1.4 times their measured conductivities, but Cr₂O₃ at 3.4 times.", "The conductivity would be 5% higher without four-phonon scattering, and unchanged in the relaxation-time approximation.", "Our own correction for the longest sound waves, which phono3py's mesh samples poorly, gives 17% of the conductivity.", "The grains' walls are taken to scatter every phonon. The conductivity in grains includes 0.29 W/(m K) of tunnelling, which was calculated again with the walls' scattering added to the modes' widths. The values by axis within one grain include tunnelling.", "Tunnelling isn't calculated again for the mean values without four-phonon scattering and with one isotope of each element, but is held at 0.29 W/(m K).", "By the fitted force constants, the lowest optical mode at Γ is 73 cm⁻¹, with 65% of its kinetic energy on La, 24% on Ir and 11% on O; and the lowest mode of the waves that double the cell, at q = (0, 0, 1/2), is 49 cm⁻¹, moving the atoms mostly along a, with 54% of its kinetic energy on La, 29% on Ir and 14% on O. A mode can be low because its atoms are heavy, so these shares needn't show which atom is held most loosely.", "A separate calculation of its harmonic spectrum, by frozen waves, found no imaginary mode at its own wavevectors.", "The remaining notes are on the crystal's structure and ground state.", "Without a U, the gap in r²SCAN of a compound with moments on an open d shell can be several times too narrow.", "By the formula's charges, its Ir has four 5d electrons, and in an octahedron spin–orbit coupling usually leaves such an ion with no moment (J = 0). So the real crystal may well have no moments on Ir, and no order of them. In our tests K₂OsBr₆ and Ba₂YIrO₆ kept their moments even with the coupling, though both are really non-magnetic (Warzanowski et al., doi:10.1103/PhysRevB.108.125120, 2023; and Hammerath et al., arXiv:1707.06027, 2017)."]}, "run_times": {"this_property": ["Drawing of randomly displaced supercells: 3 s on 4 vCPUs (AMD EPYC).", "r²SCAN single point, 38 runs (spin-polarised): from 2.2 min (120 atoms, 12 k-points) to 19 min (200 atoms, 12 k-points) on 16 vCPUs (AMD EPYC), summing to 4.3 h.", "r²SCAN single point, 2 runs (200 atoms, 30 k-points, spin-polarised): 12 min each on 32 vCPUs (AMD EPYC).", "PBEsol+U single point, 2 runs (40 atoms, 16 k-points, spin-polarised): 43 to 44 s each on 4 vCPUs (AMD EPYC).", "PBEsol+U single point, 2 runs (40 atoms, spin-polarised): 78 s (84 k-points) and 88 s (96 k-points) on 16 vCPUs (AMD EPYC).", "PBEsol+U search for the lowest filling of the orbitals (40 atoms, 6 k-points, spin-polarised, light settings): 2.4 min on 4 vCPUs (AMD EPYC).", "PBEsol+U relaxation (40 atoms, 36 k-points, spin-polarised, 7 steps): 46 s on 16 vCPUs (AMD EPYC).", "PBEsol+U single point with band energies, 2 runs (40 atoms, 84 k-points, spin-polarised): 1.9 min (bands at 29 k-points) and 3.4 min (bands at 110 k-points) on 16 vCPUs (AMD EPYC).", "PBEsol+U DFPT permittivity and Born charges with their ground state (40 atoms, 84 k-points, further k-points of its own for the field's response, spin-polarised): 9.1 min on 16 vCPUs (AMD EPYC).", "phono3py and FourPhonon, phonon Boltzmann transport with three-phonon scattering and randomly sampled four-phonon processes, after a fit of force constants to given forces (20 atoms, 315 three-phonon q-points): 5.6 min on 16 vCPUs (AMD EPYC).", "Together these used 88 vCPU-hours."]}}